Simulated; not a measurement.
{"formula": "Cs2NaLi3Sb2", "space_group": "Pm", "property": "spin–orbit splittings at the band edges", "method": {"name": "r²SCAN with spin–orbit coupling", "program": "dft", "known_error": "In our tests on 11 semiconductors with no atom heavier than tellurium, r²SCAN's split-off energies were typically 5% under the measured ones (in Carrier and Wei, arXiv:cond-mat/0403409), while its gaps are usually too narrow, and its spin splittings have had only one test against measurement (Sakano et al., arXiv:1205.3005)."}, "notes": ["The bands, and so the gap, were made self-consistent with spin–orbit coupling, with no atom moved.", "The remaining notes are on the crystal's structure and ground state.", "Without spin–orbit coupling, a narrow gap in r²SCAN+rVV10 of a compound of Sb, Te, Hg or Tl can be too wide as well as too narrow."], "values": {"r²SCAN_gap_without_the_coupling_eV": 1.17, "r²SCAN_gap_with_the_coupling_eV": 1.12, "valence_top_at": "Γ", "conduction_bottom_at": "Γ", "valence_spin_splitting_meV": 0, "valence_spin_splitting_coefficient_α_eV_Å": 0.17, "conduction_spin_splitting_meV": 0, "conduction_spin_splitting_coefficient_α_eV_Å": "under 0.05"}, "structure": {"cell": {"a": 7.012, "b": 4.934, "c": 7.615, "beta": 91.82}, "sites": [["Cs", "1a", 0, 0, 0], ["Cs", "1b", 0.2099, 0.5, 0.471], ["Na", "1a", 0.4839, 0, 0.7836], ["Li", "1a", 0.5389, 0, 0.1821], ["Li", "1b", 0.6938, 0.5, 0.3153], ["Li", "1b", 0.7073, 0.5, 0.6893], ["Sb", "1a", 0.77, 0, 0.493], ["Sb", "1b", 0.4734, 0.5, 0.0065]], "relaxed_in": "r²SCAN+rVV10", "starting_structure": "a calculated one from the Open Quantum Materials Database"}, "ground_state": {"method": "r²SCAN+rVV10", "program": "dft", "energy_above_hull_meV_per_atom": 22, "magnetic_order": "none"}, "notes_on_the_results": {"notes": ["Without the coupling, neither edge is a threefold level that lies clear of the other bands, so no split-off energy is given.", "Spins at the valence edge: the band's two branches lie within 1 meV of each other. Near Γ they part by 2αk, with a linear coefficient α of 0.17 eV Å along [0 1 0] and next to nothing across it. The spins keep mostly to one axis, along [1 0 −1]. Their component along it makes up 99% of their squared length, with each direction of k weighted by its splitting squared. Rashba's pattern makes up 52% of the spins' squared length, with the same weights.", "Spins at the conduction edge: the band's two branches lie within 1 meV of each other. Near Γ they have no splitting that is linear in k, or one with a coefficient under 0.05 eV Å. The fit gives about 0.046, which is too small to be resolved here."]}, "run_times": {"this_property": ["r²SCAN single point, 2 runs (8 atoms): 18 s (48 k-points) and 31 s (144 k-points) on 4 vCPUs (Intel Xeon).", "r²SCAN single point with band energies, 2 runs (8 atoms, 48 k-points): 15 s (bands at 5 k-points) and 33 s (bands at 64 k-points) on 4 vCPUs (Intel Xeon).", "r²SCAN+SOC single point with band energies (8 atoms, 48 k-points, with a search for the band edges over many further k-points): 26 s on 16 vCPUs (Intel Xeon).", "Together these used 13 vCPU-minutes."]}}